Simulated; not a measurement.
{"formula": "RuSb4", "space_group": "C2/c", "property": "Mössbauer parameters", "of": {"nucleus": "121Sb"}, "method": {"name": "r²SCAN+rVV10", "program": "dft", "known_error": "In our tests its isomer shifts missed 16 measured ones by 0.5 mm/s on average, and its quadrupole couplings missed 83 measured ones of various elements, three of them Sb's, by 10% in the median."}, "notes": ["The parameters are for atoms at rest. Velocities are for the γ ray of 37.13 keV. The coupling is eQVzz, for the ground level's tabulated quadrupole moment Q of −543 mb (Stone, IAEA, INDC(NDS)-0833, 2021). A site's number counts its element's sites in the structure's order.", "The isomer shift is against InSb, from the density at the nucleus by a straight line that is fitted to the measured shifts of 16 sites. In our tests that line put InSb itself at +0.47 mm/s, and not at zero. How well it ranks similar crystals hasn't been tested.", "Spin–orbit coupling is left out, which can move the gradients at and beside Sb. In our tests it moved some heavy elements' by next to nothing, and Bi's in Bi₂Se₃ by over half."], "caution": "The crystal's structure or ground state is in some doubt; see the notes after the results.", "structure": {"cell": {"a": 6.232, "b": 12.541, "c": 7.291, "beta": 112.83}, "sites": [["Ru", "4e", 0, 0.0788, 0.25], ["Sb", "8f", 0.2393, 0.2733, 0.8076], ["Sb", "8f", 0.2447, 0.0628, 0.6461]], "relaxed_in": "r²SCAN+rVV10", "starting_structure": "a calculated one from the Alexandria database"}, "values": {"sites": {"Sb1": {"isomer_shift_mm_per_s": -0.54, "quadrupole_coupling_mm_per_s": 6.46, "Vzz_1e21_V_per_m2": -14.7, "asymmetry": 0.14, "Vzz_axis": "at 12° to its shortest bond (to Ru)"}, "Sb2": {"isomer_shift_mm_per_s": -0.44, "quadrupole_coupling_mm_per_s": 13.02, "Vzz_1e21_V_per_m2": -29.7, "asymmetry": 0.48, "Vzz_axis": "at 34° to its shortest bond (to Ru)"}}, "mean_isomer_shift_mm_per_s": -0.49}, "ground_state": {"method": "r²SCAN+rVV10", "program": "dft", "energy_above_hull_meV_per_atom": 97, "magnetic_order": "none"}, "notes_on_the_results": {"notes": ["By Löwdin's projections, Sb1's valence shell holds 1.65 s and 3.24 p electrons, of which the p orbital along the axis of Vzz holds 1.16 electrons, and the two across it 1.04 each on average; Sb2's valence shell holds 1.67 s and 3.22 p electrons, of which the p orbital along the axis of Vzz holds 1.26 electrons, and the two across it 0.98 each on average. These counts move charge from anions to cations, so they compare only between sites with like neighbours, and to about 0.03 electron. In our tests such counts followed large changes of a gradient, but not always those of about 10%. In a few test crystals an s electron was worth about −19 mm/s of shift, and a p electron +1.", "The remaining notes are on the crystal's structure and ground state.", "The ground state's bands, in r²SCAN+rVV10, touch or overlap only slightly, and that functional can close a real gap."]}, "run_times": {"this_property": ["r²SCAN+rVV10 single point with electric field gradients, 2 runs (10 atoms): 26 s (800 k-points) and 71 s (1,859 k-points) on 16 vCPUs (Intel Xeon).", "r²SCAN+rVV10 single point (10 atoms, 420 k-points): 14 s on 16 vCPUs (AMD EPYC).", "Together these used 30 vCPU-minutes."]}}